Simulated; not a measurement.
{"formula": "GaSb", "space_group": "R-3m", "property": "band gap", "method": {"name": "HSE06, without phonons or spin–orbit coupling, but for the values that name the coupling", "program": "dft", "known_error": "In our tests on 27 semiconductors to which it gave under 1 eV, HSE06 missed the measured gap by 0.2 eV on average."}, "notes": ["HSE06's band edges were sought on its k-mesh, at points where the ground state's bands lie at or near their edges, and where its own levels pointed to a narrower gap. So a place that symmetry doesn't fix is usually taken from those bands, and is only rough.", "The change that spin–orbit coupling makes to the gap is from HSE06 made self-consistent with it.", "In our tests on 16 gaps under 4 eV, HSE06 with the coupling was 0.2 eV narrower than measured on average, and it can be 1 eV narrower in an ionic crystal.", "Coordinates of k are in the reciprocal axes of the conventional cell."], "structure": {"cell": {"a": 4.325, "c": 21.233}, "sites": [["Ga", "6c", 0, 0, 0.0577], ["Sb", "6c", 0, 0, 0.4335]], "relaxed_in": "r²SCAN+rVV10", "starting_structure": "a calculated one from the Alexandria database"}, "values": {"band_gap_eV": 0.52, "gap_type": "indirect", "valence_top_at": "near k = (0.06, 0.06, 0)", "conduction_bottom_at": "zone-boundary point k = (0, 0.5, 1)", "least_direct_gap_eV": 0.82, "least_direct_gap_at": "Γ", "band_gap_with_spin_orbit_eV": 0.33, "least_direct_gap_with_spin_orbit_eV": 0.58}, "measured": ["Measured on GaSb (ZnS type, F-43m): band gap 0.7 eV (298 K).", "Measured on GaSb (zincblende, F-43m): band gap 0.7 eV (300 K).", "Measured on GaSb (F-43m): band gap 0.8 eV (80 K, optical absorption edge).", "Measured on GaSb (zinc-blende, F-43m): band gap 0.68 eV (direct).", "Measured on GaSb (sphalerite, F-43m): band gap 0.7 eV.", "Measured on GaSb (F-43m): band gap 0.68 eV (300 K)."], "ground_state": {"method": "r²SCAN+rVV10", "program": "dft", "energy_above_hull_meV_per_atom": 84, "band_gap_eV": 0.24, "band_gap_with_spin_orbit_eV": 0.0, "magnetic_order": "none"}, "notes_on_the_results": {"notes": ["The remaining notes are on the crystal's structure and ground state.", "The crystal lies 84 meV per atom above another structure of this formula, one from the Materials Project in space group F-43m."]}, "run_times": {"this_property": ["HSE06 single point with band energies, 2 runs (4 atoms, 196 k-points): 18 s (bands at 3 k-points) and 21 s (bands at 5 k-points) on 16 vCPUs (AMD EPYC).", "HSE06+SOC single point with band energies, 2 runs (4 atoms, 196 k-points): 2.4 min (bands at 3 k-points) and 2.6 min (bands at 2 k-points) on 16 vCPUs (AMD EPYC).", "Together these used 90 vCPU-minutes."]}}